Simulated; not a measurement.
{"formula": "LiUIBr4", "space_group": "C2/m", "property": "altermagnetism and spin splitting", "method": {"name": "r²SCAN+U (U = 1 eV on uranium)", "program": "dft", "known_error": "Its classing of a given order agreed with a second analysis for all 137 antiferromagnets in our tests, so it is as sure as the calculated order and structure."}, "notes": ["These values belong to the calculated collinear order, which may well not be the real one, and another order would have others.", "The values leave out spin–orbit coupling.", "The remaining notes are on the crystal's structure and ground state.", "The moments on uranium are the spins alone, without the orbital moment, which opposes the spin and is usually as large or larger. The real moments on uranium, and their order, may be quite different, or they may vanish.", "In our tests on UO₂, CeO₂ and CeF₃, the gap in r²SCAN+U was about 1 to 3 eV too narrow (against the measured gaps in Chen and Kaltsoyannis, J. Phys. Chem. C 126, 11426, 2022; Lukens et al., Chemical Science, 2023; and Itoh et al., Journal of Luminescence, 2009).", "With spin–orbit coupling a gap in r²SCAN+U is usually too narrow, so it needn't be nearer the real one than the gap without.", "r²SCAN+U can choose the wrong magnetic order, or give one to a crystal that really has none."], "caution": "The crystal's structure or ground state is in some doubt; see the notes after the results.", "values": {"is_altermagnet": false, "largest_spin_moment_within_a_sphere_μB": 1.95}, "structure": {"cell": {"a": 12.069, "b": 9.238, "c": 11.928, "beta": 118.43}, "sites": [["Li", "4i", 0.1938, 0, 0.3384], ["U", "4i", 0.4501, 0, 0.7861], ["I", "4i", 0.3094, 0, 0.9498], ["Br", "4i", 0.2226, 0, 0.5649], ["Br", "4i", 0.3941, 0, 0.323], ["Br", "8j", 0.0464, 0.2029, 0.2026]], "relaxed_in": "r²SCAN+U (U = 1 eV on uranium)", "starting_structure": "a calculated one from the Alexandria database"}, "ground_state": {"method": "r²SCAN+U", "program": "dft", "energy_above_hull_meV_per_atom": 45, "magnetic_order": "antiferromagnetic", "kind_of_order_is_decided_in_this_method": false}, "notes_on_the_results": {"notes": ["In the calculated order, spins are parallel out to 7.47 Å, and opposed in half of the U–U pairs at 7.60 Å and in half at 7.74 Å. The real crystal's pattern can be another.", "It isn't an altermagnet, since a translation takes one spin's atoms to the other's, which makes the two spins' bands the same at every k-point. None of the orders that were searched is one.", "The remaining notes are on the crystal's structure and ground state.", "The magnetic order is undecided, since the lowest states are too close to rank with confidence."]}}